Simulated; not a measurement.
{"formula": "Pr(HF)(BF4)2F", "space_group": "P2_1/m", "property": "surface energy and band edges", "of": {"face": "(0 0 1)", "termination": "half a plane of F, with F at 0.91 Å beneath it as cut"}, "method": {"name": "r²SCAN on a slab, with HSE06 for the band edges that are marked so", "program": "our DFT code", "known_error": "In our tests on ten faces, ionisation energies were on average 0.4 eV off in HSE06 and 0.8 in r²SCAN, and up to 1.1 and 1.7 too low (MgO), and seven faces' affinities 0.3 and 0.4 eV off on average, and up to 0.9 and 1.2; the surface energy is untested."}, "notes": ["The band edges are the crystal's own, and leave out the face's states in the gap.", "The cut leaves half of one plane on each side, and a face that ends in a whole plane can have very different values.", "The cut breaks 9.4 Pr–F (2.27 to 2.52 Å) bonds per nm², for the two new faces together.", "The band edges leave out the 4f levels of Pr, which may really lie in the gap and set the ionisation energy or the affinity.", "The slab is bare and stoichiometric. A learned potential (PET-OMat) chose its cut and starting positions, from which r²SCAN relaxed it, with its middle held. A reconstruction may have been missed.", "The remaining notes are on the crystal's structure and ground state.", "Pr is calculated as trivalent, with its 4f electrons held in the core, so their moment and levels are left out. Its PAW file is pslibrary's, regenerated with an added f projector that was set by agreement with VASP.", "Pr's filled 4f level can really lie above the anions' bands, and narrow the gap greatly.", "The gap in r²SCAN is usually too narrow, unless a real 4f level lies inside it."], "caution": "Some of these results are doubtful; see the notes after them.", "structure": {"cell": {"a": 7.192, "b": 5.928, "c": 8.756, "beta": 112.88}, "sites": [["Pr", "2e", 0.2357, 0.25, 0.1582], ["B", "2e", 0.4219, 0.25, 0.8107], ["B", "2e", 0.739, 0.25, 0.5493], ["H", "2e", 0.9453, 0.25, 0.3636], ["F", "2a", 0, 0, 0], ["F", "2e", 0.2809, 0.25, 0.8868], ["F", "2e", 0.33, 0.25, 0.6428], ["F", "2e", 0.5757, 0.25, 0.3959], ["F", "2e", 0.9192, 0.25, 0.525], ["F", "2e", 0.9522, 0.25, 0.2561], ["F", "4f", 0.2695, 0.5575, 0.3605], ["F", "4f", 0.4527, 0.5573, 0.1322]], "relaxed_in": "r²SCAN", "starting_structure": "a calculated one from the Materials Project", "slab": {"atoms": 84, "thickness_A": 24.2, "surface_cell": {"a": 5.93, "b": 7.19, "gamma": 90.0}}}, "values": {"surface_energy_J_per_m2": 0.59, "ionisation_energy_eV": 11.3, "electron_affinity_eV": 2.78, "ionisation_energy_hse06_eV": 12.48, "electron_affinity_hse06_eV": 2.5, "gap_at_face_eV": 7.59, "filled_surface_states_above_valence_top_eV": 0.92, "tensile_surface_stress_averaged_over_directions_N_per_m": 0.1, "outer_atoms_move_out_from_slab_middle_A": {"F": 0.62}}, "ground_state": {"method": "r²SCAN", "program": "our DFT code", "energy_above_hull_meV_per_atom": 0, "magnetic_order_without_4f_moments": "none"}, "notes_on_the_results": {"notes": ["Relaxing moves F atoms by up to 1.7 Å, so the values are of a face that has rearranged, and may no longer end as it was cut.", "The gap is wider than any in our tests, so the band edges may be off by more than in those.", "Another cut of this face gives 0.5 J/m²."]}, "run_times": {"this_property": ["The learned potential PET-OMat, first guess at the structure, which DFT may not use (28 atoms): 9 s on 4 vCPUs (AMD EPYC).", "The learned potential PET-OMat, screening and relaxations of candidate slabs, 3 runs (at most 128 atoms): from 8.8 min (1 face) to 21 min (12 faces) on 16 vCPUs (AMD EPYC), summing to 38 min.", "Our DFT code, r²SCAN relaxation in a fixed cell, 8 runs (cell with vacuum): from 26 s (56 atoms, 9 k-points, 10 steps) to 2.2 min (84 atoms, 9 k-points, 7 steps) on 16 vCPUs, summing to 6.5 min.", "Our DFT code, r²SCAN single point, 12 runs (cell with vacuum): from 13 s (56 atoms, 6 k-points) to 68 s (56 atoms, 12 k-points) on 16 vCPUs, summing to 6.1 min.", "Our DFT code, r²SCAN single point, 3 runs (28 atoms): from 24 s (36 k-points) to 33 s (48 k-points) on 4 vCPUs (Intel Xeon), summing to 87 s.", "Our DFT code, r²SCAN single point with band energies, 4 runs (84 atoms, 12 k-points, bands at 22 k-points, cell with vacuum): 38 to 96 s each on 16 vCPUs, summing to 4.7 min.", "Our DFT code, r²SCAN single point with band energies (28 atoms, 24 k-points, bands at 1 k-point): 20 s on 4 vCPUs (Intel Xeon).", "Our DFT code, HSE06 single point with band energies (28 atoms, 24 k-points, bands at 1 k-point): 93 s on 16 vCPUs (Intel Xeon).", "Our DFT code, HSE06 single point, 4 runs (56 atoms, 6 k-points, cell with vacuum): 12 to 20 min each on 16 vCPUs (Intel Xeon), summing to 65 min.", "Together these used 33 vCPU-hours.", "These runs were for 4 cuts of its faces together."]}}